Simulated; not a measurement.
{"formula": "YUF6", "space_group": "Fm-3m", "property": "effective masses", "method": {"name": "r²SCAN+U without spin–orbit coupling or phonons, as the bare bands' conductivity masses, averaged over each edge's carriers at 300 K", "program": "The DFT code and BoltzTraP2 26.3.1"}, "notes": ["The distance to the next band is the least at one k-point, among the states within 0.1 eV of the edge.", "A density-of-states mass is that of one band with both spins which would hold as many carriers.", "The moments are held in their order, which a real crystal may have lost at 300 K. Another order, even of nearly the same energy, can halve or double a heavy mass.", "Values are capped at 50 mₑ. A heavier mass is only rough, and the interpolation's noise can make it far too light.", "These masses can depend strongly on the U, and with the same U two codes differed by a quarter in one of our tests. Real carriers in such a crystal may hop as small polarons, which are left out.", "In reality an actinide's 5f bands are much changed by spin–orbit coupling and by correlation, which are left out, so the figures for any edge that is made of them are only a rough guide.", "The remaining notes are on the crystal's structure and ground state.", "The ground state's moments on uranium are the spins alone, without the orbital moments that spin–orbit coupling brings. The real moments on uranium, and their order, may be quite different, or they may vanish.", "In our tests on UO₂, CeO₂ and CeF₃, the gap in r²SCAN+U was about 1 to 3 eV too narrow (against the measured gaps in Chen and Kaltsoyannis, J. Phys. Chem. C 126, 11426, 2022; Lukens et al., Chemical Science, 2023; and Itoh et al., Journal of Luminescence, 2009).", "With spin–orbit coupling a gap in r²SCAN+U is usually too narrow, so it needn't be nearer the real one than the gap without.", "r²SCAN+U can choose the wrong magnetic order, or give one to a crystal that really has none."], "caution": "Some of these results are doubtful; see the notes after them.", "values": {"electron_mass_mₑ": 0.65, "electron_density_of_states_mass_mₑ": 0.41, "effective_density_of_conduction_states_at_300_K_per_cm3": 6.5e+18, "conduction_bottom_at": "Γ", "distance_to_the_next_conduction_band_of_its_spin_eV": 1.24, "distance_to_the_conduction_bottom_of_the_other_spin_eV": 0.12, "hole_mass_mₑ": "over 50", "hole_density_of_states_mass_mₑ": 46, "effective_density_of_valence_states_at_300_K_per_cm3": 7.8e+21, "valence_top_at": "L", "distance_to_the_next_valence_band_of_its_spin_eV": 0.0, "distance_to_the_valence_top_of_the_other_spin_eV": "over 3"}, "structure": {"cell": {"a": 9.022}, "sites": [["Y", "4a", 0, 0, 0], ["U", "4b", 0.5, 0.5, 0.5], ["F", "24e", 0.2413, 0, 0]], "relaxed_in": "r²SCAN+U (U = 1 eV on uranium)", "starting_structure": "a calculated one from the Alexandria database"}, "ground_state": {"method": "r²SCAN+U", "program": "dft", "energy_above_hull_meV_per_atom": 154, "magnetic_order": "ferromagnetic", "kind_of_order_is_decided_in_this_method": false}, "notes_on_the_results": {"notes": ["Holes, whose edge lies at L: 250 mₑ in all directions. Their density-of-states mass, that of one band with both spins which would hold as many carriers as all their valleys do, is 46.0 mₑ. At the edge's own wavevector, the next band of its spin lies 0.05 eV lower. Among the states within 0.1 eV of the edge, that vertical distance falls to zero. The other spin's edge lies about 6.08 eV lower.", "The remaining notes are on the crystal's structure and ground state.", "The magnetic order is undecided, since the lowest states are too close to rank with confidence.", "The gap depends on the order: in r²SCAN+U and on the same k-points, another state, with opposed spins and no net moment, has a gap that is 0.06 eV wider."], "on_the_method": {"known_error": "We have no test on magnets or on bands as narrow as its holes', whose masses depend strongly on the functional and the U, and whose real carriers often hop as small polarons."}}, "run_times": {"this_property": ["r²SCAN+U single point with band energies, 3 runs (8 atoms, 6×6×6 k-mesh, spin-polarised): from 26 s (bands at 20 k-points) to 32 s (bands at 54 k-points) on 4 vCPUs (Intel Xeon), summing to 85 s.", "r²SCAN+U single point with band energies, 2 runs (8 atoms, 6×6×6 k-mesh, bands at 320 k-points, spin-polarised): 13 to 28 s each on 16 vCPUs.", "BoltzTraP2, band interpolation and Boltzmann transport (8 atoms, 5 bands, 58 irreducible k-points): 4 s on 4 vCPUs (AMD EPYC).", "Together these used 17 vCPU-minutes."]}}